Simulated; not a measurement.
{"formula": "Sb2S3", "space_group": "Pnma", "property": "core-level binding energy in X-ray photoemission", "of": {"line": "Sb 3d5/2"}, "method": {"name": "HSE06 without the valence electrons' spin–orbit coupling, with a core electron taken out of one atom in a supercell of 60 atoms, and the valence electrons relaxed (ΔSCF)", "program": "our DFT code", "known_error": "In our tests without moments, this calculation in HSE06 put 15 measured lines of elements past Ti too low by 0.4 to 2.8 eV, so only differences between one element's crystals should be set against measurements."}, "notes": ["The hole leaves the supercell charged. Our DFT code adds 0.16 eV for its periodic images, with the electrons' permittivity of 7.7 to 13.6 that it gives in r²SCAN.", "Counted from the valence band's top, an energy tells as much of that top as of the atom's charge, and a spectrum that is counted from the Fermi level would lie higher.", "The sites of Sb are numbered as the structure lists them, and a value without a site is the mean over its atoms.", "The energies are the calculation's own, with no measured line to set their scale. In the supercell, our DFT code's search for a lower state of the electrons was off. Satellites, vibrations and surfaces are left out.", "The remaining notes are on the crystal's structure and ground state.", "The gap in r²SCAN+rVV10 is typically 20 to 30% too narrow, by our tests."], "caution": "The crystal's structure or ground state is in some doubt; see the notes after the results.", "values": {"binding_energy_from_the_valence_band_top_eV": 525.83, "binding_energy_from_the_valence_band_top_by_site_eV": {"Sb1": 525.84, "Sb2": 525.82}, "counted_from": "the valence band's top"}, "structure": {"cell": {"a": 11.479, "b": 3.842, "c": 11.215}, "sites": [["Sb", "4c", 0.0289, 0.25, 0.1732], ["Sb", "4c", 0.3526, 0.25, 0.965], ["S", "4c", 0.0496, 0.25, 0.6223], ["S", "4c", 0.2045, 0.25, 0.3091], ["S", "4c", 0.376, 0.25, 0.5608]], "relaxed_in": "r²SCAN+rVV10", "starting_structure": "a calculated one from the Materials Project"}, "ground_state": {"method": "r²SCAN+rVV10", "program": "our DFT code", "energy_above_hull_meV_per_atom": 0, "magnetic_order": "none"}, "notes_on_the_results": {"notes": ["The same calculation in plain r²SCAN gives a mean of 528.49 eV. Part of that difference is the core's own, and alike in all of the element's crystals.", "The remaining notes are on the crystal's structure and ground state.", "The crystal's relaxation began in space group Pmn2_1 with 20 atoms in the primitive cell, and ended within 0.03 Å of the higher symmetry of space group Pnma.", "Only estimates put some other structures of this formula higher, so one may still be lower. They rest partly on a stored DFT result in ABINIT's r²SCAN, shifted by a fit to the scale of our DFT code's r²SCAN+rVV10, and partly on a structure that a learned potential relaxed, and DFT didn't."]}, "run_times": {"this_property": ["Our DFT code, HSE06 single point (20 atoms, 24 k-points): 34 s on 16 vCPUs (AMD EPYC).", "Our DFT code, r²SCAN DFPT permittivity and Born charges with their ground state (20 atoms, 40 k-points, further k-points of its own for the field's response): 84 s on 16 vCPUs (AMD EPYC).", "pydefect, image-charge correction: 2 s on 4 vCPUs (AMD EPYC).", "Our DFT code, HSE06 ΔSCF core-level binding energy from a ground state and a spin-polarised core-hole run, 2 runs (60 atoms, 8 k-points): 74 to 88 min each on 32 vCPUs (Intel Xeon).", "Our DFT code, r²SCAN+rVV10 single point (20 atoms, 24 k-points): 13 s on 4 vCPUs (AMD EPYC).", "Our DFT code, r²SCAN single point (20 atoms, 24 k-points): 13 s on 4 vCPUs (AMD EPYC).", "Our DFT code, r²SCAN ΔSCF core-level binding energy from a ground state and a spin-polarised core-hole run, 2 runs (60 atoms, 8 k-points): 2.2 to 2.7 min each on 16 vCPUs (AMD EPYC).", "Together these used 88 vCPU-hours."]}}